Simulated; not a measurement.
{"formula": "Fr2RbAlCl6", "space_group": "Fm-3m", "property": "electric field gradients and quadrupole couplings", "method": {"name": "r²SCAN+rVV10", "program": "dft", "known_error": "In our tests on 74 crystals, 83 quadrupole couplings of various elements lay typically 10% from the measured ones, and within 25% four times in five, though small ones can be far off."}, "notes": ["The gradients are for atoms at rest. Vzz is the tensor's principal value of largest size. A coupling is the size of eQVzz/h, for the isotope's tabulated quadrupole moment Q (Stone, IAEA, INDC(NDS)-0833, 2021).", "The values leave out spin–orbit coupling.", "The remaining notes are on the crystal's structure and ground state.", "Nearly all the compounds of Fr from which the hull is built are copies of like elements' compounds, so a missing competing phase is likelier than usual.", "The gap of a halide in r²SCAN+rVV10 is typically 25 to 35% too narrow, by our tests."], "structure": {"cell": {"a": 10.78}, "sites": [["Fr", "8c", 0.25, 0.25, 0.25], ["Rb", "4a", 0, 0, 0], ["Al", "4b", 0.5, 0.5, 0.5], ["Cl", "24e", 0.2839, 0, 0]], "relaxed_in": "r²SCAN+rVV10", "starting_structure": "a guess, made by putting other elements into another crystal's structure, with its cell estimated from like compounds, by learned potentials and a fit to DFT's volumes"}, "values": {"sites": {"Fr": {"Vzz_1e21_V_per_m2": 0.0}, "Rb": {"Vzz_1e21_V_per_m2": 0.0}, "Al": {"Vzz_1e21_V_per_m2": 0.0}, "Cl": {"Vzz_1e21_V_per_m2": 9.82, "asymmetry": 0.0, "Vzz_axis": "along ⟨100⟩ (towards a neighbouring Al)", "isotope": "35Cl", "quadrupole_coupling_size_MHz": 19.4, "highest_NQR_line_MHz": 9.7}}}, "ground_state": {"method": "r²SCAN+rVV10", "program": "dft", "energy_above_hull_meV_per_atom": 4, "magnetic_order": "none"}, "notes_on_the_results": {"notes": ["Among the atoms of Cl, Vzz lies along 3 different directions.", "By Löwdin's projections, Cl's p orbital along the axis of Vzz holds 1.74 electrons, and the two across it 1.94 each on average. These counts move charge from anions to cations, so they compare only between sites with like neighbours, and to about 0.03 electron. In our tests an imbalance of under 0.2 electron followed the gradient poorly."]}, "run_times": {"this_property": ["r²SCAN+rVV10 single point with electric field gradients (10 atoms, 5×5×5 k-mesh): 28 s on 4 vCPUs (Intel Xeon).", "r²SCAN+rVV10 single point (10 atoms, 5×5×5 k-mesh): 31 s on 4 vCPUs (Intel Xeon).", "Together these used 3.9 vCPU-minutes."]}}